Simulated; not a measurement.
{"formula": "Ce2SiO4Se", "space_group": "Pbcm", "property": "orbital make-up of the electronic states", "method": {"name": "r²SCAN+U (U = 1 eV on Ce), with Löwdin's projections of the states", "program": "dft", "known_error": "We haven't tested it with a U on an f shell, and without a U another choice of orbitals often changes a share by 10 to 60% of itself, and typically moves a centre by 0.1 eV, or by 0.3 for an early metal's d and 0.7 for a metal's p."}, "notes": ["The DFT code projects the states on free atoms' orbitals, made orthogonal by Löwdin's method, and our own script averages over energy, so counts and shares are approximate.", "A shell's centre is the mean energy of the middle 80% of its filled states, over all its element's atoms, and its marks are the means around their 10% and 90% points. Its count includes its share of the bonds, so a formally empty shell has one too.", "What a shell has below the lowest energy that is counted, as in the 2s bands of N, O and F, is left out, so its count can be short.", "Energies are from the valence-band top, and states are counted down to −12 eV. A shell may have gaps between its marks, so its centre is a mean and needn't be a level. Weight in a distant band can pull a mark far out, and the centre too.", "The U lowers the filled states of the shell that it acts on and raises the empty ones, so these figures depend on its size.", "The shares of the highest filled and the lowest empty state are means over any states that are degenerate with them. Those within 0.3 eV can differ, since a flatter band nearby can outweigh that state.", "The rest of the states lies in shells that aren't named, such as most elements' outer s, or in no orbital, as between the atoms. Most metals' empty p shells aren't projected on, so their neighbours' counts and shares take in part of that weight.", "The d shell of Ce is wide enough to take in part of the neighbours' states, so its weight in the filled states can be too high.", "These states are calculated without spin–orbit coupling, which would split Ce 4f and Se 4p.", "The remaining notes are on the crystal's structure and ground state.", "In our tests on UO₂, CeO₂ and CeF₃, the gap in r²SCAN+U was about 1 to 3 eV too narrow (against the measured gaps in Chen and Kaltsoyannis, J. Phys. Chem. C 126, 11426, 2022; Lukens et al., Chemical Science, 2023; and Itoh et al., Journal of Luminescence, 2009).", "r²SCAN+U can choose the wrong magnetic order, or give one to a crystal that really has none."], "caution": "The crystal's structure or ground state is in some doubt; see the notes after the results.", "values": {"filled_shells": {"Ce 5d": {"electrons_per_atom": 1.3, "centre_eV": -4.51, "lower_mark_eV": -8.3, "upper_mark_eV": -1.6}, "Ce 4f": {"electrons_per_atom": 1.2, "centre_eV": -0.31, "lower_mark_eV": -3.0, "upper_mark_eV": -0.1}, "Si 3p": {"electrons_per_atom": 0.8, "centre_eV": -6.56, "lower_mark_eV": -7.0, "upper_mark_eV": -5.4}, "O 2p": {"electrons_per_atom": 4.9, "centre_eV": -4.96, "lower_mark_eV": -7.3, "upper_mark_eV": -3.5}, "Se 4p": {"electrons_per_atom": 4.7, "centre_eV": -1.7, "lower_mark_eV": -2.9, "upper_mark_eV": -0.8}}, "shares_within_0.3_eV_of_the_valence_band_top_percent": {"Ce 4f": 95, "Se 4p": 3, "O 2p": 1, "Ce 5d": 1}, "shares_within_0.3_eV_of_the_conduction_band_bottom_percent": {"Ce 4f": 97, "Ce 5d": 2, "O 2p": 1}, "shares_of_the_highest_filled_state_percent": {"Ce 4f": 72, "Se 4p": 23, "O 2p": 2, "Ce 5d": 2, "the rest": 1}, "shares_of_the_lowest_empty_state_percent": {"Ce 4f": 95, "Ce 5d": 3, "the rest": 1}, "other_spins_edge_below_the_valence_band_top_eV": 0.34, "other_spins_edge_above_the_conduction_band_bottom_eV": 0.79, "top_and_bottom_have_opposite_spins": false}, "structure": {"cell": {"a": 6.251, "b": 7.281, "c": 11.154}, "sites": [["Ce", "4c", 0.106, 0.25, 0], ["Ce", "4d", 0.3741, 0.5357, 0.25], ["Si", "4c", 0.611, 0.25, 0], ["O", "8e", 0.2329, 0.5775, 0.0325], ["O", "8e", 0.4515, 0.2324, 0.6162], ["Se", "4d", 0.0797, 0.8956, 0.25]], "relaxed_in": "r²SCAN+U (U = 1 eV on Ce)", "starting_structure": "a measured one from the Crystallography Open Database"}, "ground_state": {"method": "r²SCAN+U", "program": "dft", "energy_above_hull_meV_per_atom": 0, "magnetic_order": "ferromagnetic", "kind_of_order_is_decided_in_this_method": false}, "notes_on_the_results": {"notes": ["The remaining notes are on the crystal's structure and ground state.", "The magnetic order is undecided, since the lowest states are too close to rank with confidence.", "An order of the f orbitals shifts atoms by up to 0.06 Å, which is averaged out in the structure that is given.", "The electrons with a U may settle in several states, and this is the lowest that a search found in this cell."]}, "run_times": {"this_property": ["r²SCAN+U single point with density of states (32 atoms, 48 k-points, 360-point k-mesh for the density of states, spin-polarised): 11 min on 16 vCPUs (AMD EPYC)."]}}